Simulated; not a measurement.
{"formula": "Y3Ni7Si4", "space_group": "C2/m", "property": "relaxed structure and formation energy", "method": {"name": "r²SCAN", "program": "dft", "known_error": "On alloys and other crystals with few anions or none in our tests, it missed measured formation enthalpies by 0.05 eV per atom and volumes by 1.5% on average. Its competing phases and elements may have used any of our builds. Put on one zero, their energies agreed within 0.13 meV per atom in nine of ten, but about one magnetic run in fifty ended in another state."}, "notes": ["A learned potential took the relaxation's first steps, and DFT finished it. No distortion of lower symmetry was looked for, except any that an order of spins or orbitals brings, so the crystal may be unstable against one.", "The hull is built from a list of measured and predicted phases of these elements, in the same method. Most of those were relaxed by a learned potential and then loosely by DFT, which in a few left the potential's cell as it was.", "In our tests the cohesive energies of 22 transition metals missed by 0.4 eV per atom on average, and a compound carries its elements' errors in proportion.", "The states at the Fermi level are averaged over about 0.1 eV.", "A label such as Y1 counts that element's sites, in the structure's order.", "The formation energy is relative to hcp Y (ferromagnetic in r²SCAN, unlike the real metal; the moments lower that metal by about 40 meV per Y atom), ferromagnetic fcc Ni and diamond Si.", "Our list of phases has no other structure of this formula, so none was compared."], "values": {"formation_energy_eV_per_atom": -0.679, "energy_above_hull_meV_per_atom": 64, "cohesive_energy_eV_per_atom": 5.22, "band_gap_eV": 0.0, "states_at_fermi_level_per_eV_per_atom": 0.52, "unenhanced_sommerfeld_coefficient_mJ_per_K2_per_mol_of_atoms": 1.22, "density_g_per_cm3": 6.44, "volume_Å3_per_atom": 14.55, "magnetic_order": "none", "dimensions_of_bonding": 3, "is_polar": false, "nearest_neighbours_Å": {"Ni–Si": 2.29, "Y–Ni": 2.83, "Y–Si": 2.84}, "neighbours": {"Y1": "6 Si (2 at 2.84 and 4 at 2.94 Å) and 10 Ni (2 at 3.05, 4 at 3.10 and 4 at 3.27 Å)", "Y2": "10 Ni at 2.83 to 3.08 Å and 4 Si (2 at 2.85 and 2 at 2.86 Å) [1 more Si at 3.40 Å]", "Ni1": "2 Si at 2.37 Å (180° apart), 6 Ni (4 at 2.82 and 2 at 2.90 Å) and 4 Y at 2.83 Å", "Ni2": "3 Si (2 at 2.29 and 1 at 2.34 Å), 5 Ni (2 at 2.68, 2 at 2.79 and 1 at 2.90 Å) and 4 Y (2 at 2.89, 1 at 2.91 and 1 at 3.05 Å)", "Ni3": "4 Si (1 at 2.39, 2 at 2.40 and 1 at 2.53 Å), 3 Ni (1 at 2.53 and 2 at 2.84 Å) and 5 Y (2 at 2.92, 1 at 3.08 and 2 at 3.27 Å)", "Ni4": "3 Si (1 at 2.30 and 2 at 2.37 Å), 5 Ni (1 at 2.53, 2 at 2.68 and 2 at 2.82 Å) and 4 Y (1 at 2.88, 1 at 2.98 and 2 at 3.10 Å)", "Si1": "6 Ni (3 at 2.37, 1 at 2.39 and 2 at 2.40 Å) and 3 Y (1 at 2.84 and 2 at 2.85 Å)", "Si2": "5 Ni at 2.29 to 2.53 Å and 4 Y (2 at 2.86 and 2 at 2.94 Å) [1 more Y at 3.40 Å]"}, "shortest_distances_of_other_pairs_Å": {"Si–Si": 3.69, "Y–Y": 3.83}, "lowest_mixture_of_other_formulas": [{"formula": "YNi4Si", "space_group": "Cmmm", "share_of_atoms": 0.429, "formation_energy_eV_per_atom": -0.588, "structure_is_from": "the Materials Project"}, {"formula": "Y3Ni4Si4", "space_group": "Immm", "share_of_atoms": 0.393, "formation_energy_eV_per_atom": -0.854, "structure_is_by_analogy": true}, {"formula": "YNi2Si2", "space_group": "I4/mmm", "share_of_atoms": 0.179, "formation_energy_eV_per_atom": -0.873, "structure_is_from": "the Materials Project"}], "energy_above_that_mixture_meV_per_atom": 64}, "structure": {"cell": {"a": 14.691, "b": 3.84, "c": 8.985, "beta": 126.5}, "sites": [["Y", "2a", 0, 0, 0], ["Y", "4i", 0.3237, 0, 0.328], ["Ni", "2c", 0, 0, 0.5], ["Ni", "4i", 0.1645, 0, 0.4211], ["Ni", "4i", 0.3103, 0, 0.9729], ["Ni", "4i", 0.494, 0, 0.7233], ["Si", "4i", 0.1114, 0, 0.828], ["Si", "4i", 0.3358, 0, 0.7177]], "relaxed_in": "r²SCAN", "before_relaxation": {"source": "a calculated one from the Alexandria database", "space_group": "C2/m", "cell": {"a": 14.768, "b": 3.87, "c": 9.03, "beta": 126.35}, "sites": [["Y", "2a", 0, 0, 0], ["Y", "4i", 0.3227, 0, 0.3266], ["Ni", "2c", 0, 0, 0.5], ["Ni", "4i", 0.1642, 0, 0.4215], ["Ni", "4i", 0.311, 0, 0.9719], ["Ni", "4i", 0.4942, 0, 0.7227], ["Si", "4i", 0.1116, 0, 0.8281], ["Si", "4i", 0.336, 0, 0.7194]]}}, "notes_on_the_results": {"notes": ["The relaxed crystal is itself among the listed phases, one from Alexandria.", "No lower state came from starting with parallel or opposed spins."]}, "run_times": {"relaxation_and_ground_state": ["The learned potential PET-OMat, first guess at the structure, which DFT may not use (14 atoms): 11 s on 4 vCPUs (AMD EPYC).", "r²SCAN single point, 3 runs (14 atoms): from 6 s (48 k-points, spin-polarised) to 14 s (432 k-points) on 16 vCPUs, summing to 29 s.", "r²SCAN single point, 8 runs (14 atoms, 160 k-points, light settings): from 12 s to 64 s (spin-polarised) on 4 vCPUs, summing to 4.8 min.", "r²SCAN relaxation (14 atoms, 225 k-points, 5 steps): 4 s on one H100 GPU.", "r²SCAN single point with band energies (14 atoms, 240 k-points, bands at 315 k-points): 43 s on 4 vCPUs (Intel Xeon 6975P-C).", "Together these used 30 vCPU-minutes and 4 s of an H100."]}}